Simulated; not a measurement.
{"formula": "C2H14F2Fe2N2O10S2", "space_group": "P-1", "property": "infrared spectrum", "method": {"name": "r²SCAN+U+rVV10 (U = 2.5 eV on Fe), from the harmonic vibrations at Γ and the Born charges, with those charges from Berry phases, and with the electronic permittivity in HSE06", "program": "dft", "known_error": "In our tests of r²SCAN on 200 measured infrared and Raman lines of 41 crystals, half of the frequencies were within 1.6% and nine in ten within 7%, soft ones worst, but no intensity was compared with a measurement; none of those tests was on a magnet."}, "notes": ["In our tests HSE06's electronic permittivity was 5% below the measured one in MnO, and 7 to 25% below PBEsol+U's in four oxides.", "By symmetry, the optical modes are 48Ag, seen in Raman spectra alone; and 51Au, seen in infrared spectra alone.", "Only a few kinds of bond are examined in naming a mode's motion, so it may also stretch others.", "The lines are at their harmonic, transverse frequencies. Stability away from Γ wasn't calculated. Intensities are areas, averaged over directions and for a mole of the formula as it's written. A relative one has the largest as 100, and is null where symmetry forbids the line. Only the main shares of the kinetic energy are given.", "Harmonic stretches of bonds to H lie several per cent above the real ones.", "The remaining notes are on the crystal's structure and ground state.", "In our tests on oxides, the gap in r²SCAN with a U missed measured ones by 0.5 eV on average, and was about as often too wide as too narrow.", "r²SCAN+U+rVV10 can choose the wrong magnetic order, or give one to a crystal that really has none."], "caution": "Some of these results are doubtful; see the notes after them.", "structure": {"cell": {"a": 4.958, "b": 7.272, "c": 9.082, "alpha": 72.37, "beta": 85.72, "gamma": 72.39}, "sites": [["N", "2i", 0.0864, 0.219, 0.5484], ["H", "2i", 0.07, 0.7882, 0.5175], ["H", "2i", 0.1106, 0.1062, 0.652], ["H", "2i", 0.1922, 0.5613, 0.3651], ["H", "2i", 0.1673, 0.4176, 0.6538], ["H", "2i", 0.277, 0.194, 0.4919], ["H", "2i", 0.4602, 0.9494, 0.1695], ["H", "2i", 0.4708, 0.7414, 0.1533], ["Fe", "1a", 0, 0, 0], ["Fe", "1c", 0, 0.5, 0], ["C", "2i", 0.0091, 0.4187, 0.5762], ["O", "2i", 0.2874, 0.9033, 0.8256], ["O", "2i", 0.2483, 0.3133, 0.2056], ["O", "2i", 0.3548, 0.5477, 0.8524], ["O", "2i", 0.343, 0.8613, 0.1746], ["O", "2i", 0.3887, 0.7834, 0.6014], ["S", "2i", 0.4456, 0.7267, 0.77], ["F", "2i", 0.0856, 0.2577, 0.9263]], "relaxed_in": "r²SCAN+U+rVV10 (U = 2.5 eV on Fe)", "starting_structure": "a measured one from the Crystallography Open Database"}, "values": {"infrared_active_lines": 51, "strongest_line_cm-1": 3137, "its_intensity_km_per_mol": 2612, "total_intensity_km_per_mol": 20468, "highest_polar_longitudinal_frequency_cm-1": 3634, "lines": [{"frequency_cm-1": 78, "symmetry": "Ag", "relative_intensity": null, "raman_active": true, "kinetic_energy": "O 34%, H 30%, C 17%"}, {"frequency_cm-1": 85, "symmetry": "Au", "relative_intensity": 1, "raman_active": false, "kinetic_energy": "O 51%"}, {"frequency_cm-1": 89, "symmetry": "Ag", "relative_intensity": null, "raman_active": true, "kinetic_energy": "O 56%, S 20%", "motion": "shifts SO₄ groups"}, {"frequency_cm-1": 92, "symmetry": "Au", "relative_intensity": 0, "raman_active": false, "kinetic_energy": "O 34%, Fe 34%"}, {"frequency_cm-1": 99, "symmetry": "Ag", "relative_intensity": null, "raman_active": true, "kinetic_energy": "H 28%, O 27%, C 24%"}, {"frequency_cm-1": 110, "symmetry": "Au", "relative_intensity": 0, "raman_active": false, "kinetic_energy": "Fe 40%, O 37%"}, {"frequency_cm-1": 122, "symmetry": "Au", "relative_intensity": 0, "raman_active": false, "kinetic_energy": "O 33%, Fe 31%"}, {"frequency_cm-1": 125, "symmetry": "Ag", "relative_intensity": null, "raman_active": true, "kinetic_energy": "O 63%, S 18%", "motion": "shifts SO₄ groups"}, {"frequency_cm-1": 130, "symmetry": "Au", "relative_intensity": 0, "raman_active": false, "kinetic_energy": "C 38%, Fe 19%, O 17%"}, {"frequency_cm-1": 134, "symmetry": "Ag", "relative_intensity": null, "raman_active": true, "kinetic_energy": "F 42%, O 41%"}, {"frequency_cm-1": 137, "symmetry": "Au", "relative_intensity": 0, "raman_active": false, "kinetic_energy": "O 65%, Fe 17%", "motion": "turns SO₄ groups"}, {"frequency_cm-1": 146, "symmetry": "Ag", "relative_intensity": null, "raman_active": true, "kinetic_energy": "O 77%"}, {"frequency_cm-1": 153, "symmetry": "Au", "relative_intensity": 4, "raman_active": false, "kinetic_energy": "O 29%, F 21%, Fe 17%"}, {"frequency_cm-1": 167, "symmetry": "Au", "relative_intensity": 4, "raman_active": false, "kinetic_energy": "O 39%, F 29%, Fe 18%"}, {"frequency_cm-1": 167, "symmetry": "Ag", "relative_intensity": null, "raman_active": true, "kinetic_energy": "O 83%", "motion": "shifts H₂O groups"}, {"frequency_cm-1": 174, "symmetry": "Au", "relative_intensity": 6, "raman_active": false, "kinetic_energy": "O 37%, F 27%, Fe 18%"}, {"frequency_cm-1": 176, "symmetry": "Ag", "relative_intensity": null, "raman_active": true, "kinetic_energy": "O 64%, H 16%", "motion": "shifts H₂O groups"}, {"frequency_cm-1": 181, "symmetry": "Au", "relative_intensity": 1, "raman_active": false, "kinetic_energy": "O 27%, Fe 25%"}, {"frequency_cm-1": 187, "symmetry": "Ag", "relative_intensity": null, "raman_active": true, "kinetic_energy": "O 42%, N 29%"}, {"frequency_cm-1": 192, "symmetry": "Au", "relative_intensity": 8, "raman_active": false, "kinetic_energy": "O 37%, C 15%"}, {"frequency_cm-1": 194, "symmetry": "Au", "relative_intensity": 2, "raman_active": false, "kinetic_energy": "Fe 29%, O 22%, C 18%"}, {"frequency_cm-1": 195, "symmetry": "Ag", "relative_intensity": null, "raman_active": true, "kinetic_energy": "O 71%, S 16%"}, {"frequency_cm-1": 200, "symmetry": "Au", "relative_intensity": 3, "raman_active": false, "kinetic_energy": "O 41%, Fe 20%"}, {"frequency_cm-1": 211, "symmetry": "Ag", "relative_intensity": null, "raman_active": true, "kinetic_energy": "O 42%, N 33%"}, {"frequency_cm-1": 225, "symmetry": "Au", "relative_intensity": 4, "raman_active": false, "kinetic_energy": "O 48%, Fe 40%"}, {"frequency_cm-1": 233, "symmetry": "Ag", "relative_intensity": null, "raman_active": true, "kinetic_energy": "O 45%, F 30%, N 16%"}, {"frequency_cm-1": 247, "symmetry": "Au", "relative_intensity": 16, "raman_active": false, "kinetic_energy": "Fe 33%, O 26%, N 21%"}, {"frequency_cm-1": 250, "symmetry": "Ag", "relative_intensity": null, "raman_active": true, "kinetic_energy": "F 43%, O 41%"}, {"frequency_cm-1": 274, "symmetry": "Au", "relative_intensity": 7, "raman_active": false, "kinetic_energy": "O 47%, Fe 39%"}, {"frequency_cm-1": 299, "symmetry": "Ag", "relative_intensity": null, "raman_active": true, "kinetic_energy": "O 74%, F 16%", "motion": "shifts H₂O groups"}, {"frequency_cm-1": 330, "symmetry": "Au", "relative_intensity": 3, "raman_active": false, "kinetic_energy": "O 65%, Fe 27%", "motion": "shifts H₂O groups"}, {"frequency_cm-1": 344, "symmetry": "Au", "relative_intensity": 6, "raman_active": false, "kinetic_energy": "N 33%, H 26%, C 19%", "motion": "bends C₂H₁₀N₂ groups"}, {"frequency_cm-1": 376, "symmetry": "Au", "relative_intensity": 4, "raman_active": false, "kinetic_energy": "Fe 49%, F 32%", "motion": "stretches Fe–F"}, {"frequency_cm-1": 420, "symmetry": "Ag", "relative_intensity": null, "raman_active": true, "kinetic_energy": "O 59%, H 36%"}, {"frequency_cm-1": 422, "symmetry": "Au", "relative_intensity": 4, "raman_active": false, "kinetic_energy": "O 76%, H 18%", "motion": "bends SO₄ groups"}, {"frequency_cm-1": 435, "symmetry": "Ag", "relative_intensity": null, "raman_active": true, "kinetic_energy": "H 48%, O 47%"}, {"frequency_cm-1": 440, "symmetry": "Au", "relative_intensity": 18, "raman_active": false, "kinetic_energy": "H 65%, O 31%", "motion": "turns H₂O groups"}, {"frequency_cm-1": 452, "symmetry": "Au", "relative_intensity": 1, "raman_active": false, "kinetic_energy": "H 71%, O 27%", "motion": "bends C₂H₁₀N₂ groups"}, {"frequency_cm-1": 462, "symmetry": "Ag", "relative_intensity": null, "raman_active": true, "kinetic_energy": "O 61%, H 26%", "motion": "bends SO₄ groups"}, {"frequency_cm-1": 474, "symmetry": "Ag", "relative_intensity": null, "raman_active": true, "kinetic_energy": "H 41%, O 30%"}, {"frequency_cm-1": 483, "symmetry": "Ag", "relative_intensity": null, "raman_active": true, "kinetic_energy": "F 37%, H 33%"}, {"frequency_cm-1": 485, "symmetry": "Au", "relative_intensity": 2, "raman_active": false, "kinetic_energy": "O 75%, H 22%", "motion": "bends SO₄ groups"}, {"frequency_cm-1": 490, "symmetry": "Ag", "relative_intensity": null, "raman_active": true, "kinetic_energy": "F 34%, N 28%, H 19%"}, {"frequency_cm-1": 500, "symmetry": "Au", "relative_intensity": 14, "raman_active": false, "kinetic_energy": "F 75%, Fe 21%", "motion": "stretches Fe–F"}, {"frequency_cm-1": 584, "symmetry": "Au", "relative_intensity": 6, "raman_active": false, "kinetic_energy": "O 76%, S 23%", "motion": "bends SO₄ groups"}, {"frequency_cm-1": 589, "symmetry": "Ag", "relative_intensity": null, "raman_active": true, "kinetic_energy": "O 76%, S 20%", "motion": "bends SO₄ groups"}, {"frequency_cm-1": 619, "symmetry": "Ag", "relative_intensity": null, "raman_active": true, "kinetic_energy": "O 72%, S 24%", "motion": "bends SO₄ groups"}, {"frequency_cm-1": 624, "symmetry": "Au", "relative_intensity": 5, "raman_active": false, "kinetic_energy": "O 73%, S 23%", "motion": "bends SO₄ groups"}, {"frequency_cm-1": 632, "symmetry": "Au", "relative_intensity": 5, "raman_active": false, "kinetic_energy": "O 74%, S 21%", "motion": "bends SO₄ groups"}, {"frequency_cm-1": 636, "symmetry": "Ag", "relative_intensity": null, "raman_active": true, "kinetic_energy": "O 77%, S 19%", "motion": "bends SO₄ groups"}, {"frequency_cm-1": 713, "symmetry": "Au", "relative_intensity": 26, "raman_active": false, "kinetic_energy": "H 92%", "motion": "turns H₂O groups"}, {"frequency_cm-1": 746, "symmetry": "Ag", "relative_intensity": null, "raman_active": true, "kinetic_energy": "H 97%", "motion": "turns H₂O groups"}, {"frequency_cm-1": 773, "symmetry": "Au", "relative_intensity": 5, "raman_active": false, "kinetic_energy": "H 96%", "motion": "turns H₂O groups"}, {"frequency_cm-1": 777, "symmetry": "Ag", "relative_intensity": null, "raman_active": true, "kinetic_energy": "H 92%", "motion": "turns H₂O groups"}, {"frequency_cm-1": 780, "symmetry": "Au", "relative_intensity": 1, "raman_active": false, "kinetic_energy": "H 91%", "motion": "bends C₂H₁₀N₂ groups"}, {"frequency_cm-1": 947, "symmetry": "Ag", "relative_intensity": null, "raman_active": true, "kinetic_energy": "C 44%, H 42%"}, {"frequency_cm-1": 955, "symmetry": "Ag", "relative_intensity": null, "raman_active": true, "kinetic_energy": "H 80%, C 18%", "motion": "bends C₂H₁₀N₂ groups"}, {"frequency_cm-1": 983, "symmetry": "Au", "relative_intensity": 5, "raman_active": false, "kinetic_energy": "O 97%", "motion": "stretches S–O symmetrically"}, {"frequency_cm-1": 985, "symmetry": "Ag", "relative_intensity": null, "raman_active": true, "kinetic_energy": "O 95%", "motion": "stretches S–O symmetrically"}, {"frequency_cm-1": 1032, "symmetry": "Au", "relative_intensity": 18, "raman_active": false, "kinetic_energy": "C 38%, N 31%", "motion": "stretches C–N"}, {"frequency_cm-1": 1059, "symmetry": "Au", "relative_intensity": 15, "raman_active": false, "kinetic_energy": "H 66%", "motion": "bends C₂H₁₀N₂ groups"}, {"frequency_cm-1": 1071, "symmetry": "Ag", "relative_intensity": null, "raman_active": true, "kinetic_energy": "O 27%, C 25%, S 19%"}, {"frequency_cm-1": 1072, "symmetry": "Au", "relative_intensity": 40, "raman_active": false, "kinetic_energy": "O 38%, S 29%, H 26%", "motion": "stretches S–O antisymmetrically"}, {"frequency_cm-1": 1086, "symmetry": "Ag", "relative_intensity": null, "raman_active": true, "kinetic_energy": "O 29%, C 26%, S 23%"}, {"frequency_cm-1": 1092, "symmetry": "Au", "relative_intensity": 52, "raman_active": false, "kinetic_energy": "O 48%, S 36%", "motion": "stretches S–O antisymmetrically"}, {"frequency_cm-1": 1112, "symmetry": "Ag", "relative_intensity": null, "raman_active": true, "kinetic_energy": "O 55%, S 44%", "motion": "stretches S–O antisymmetrically"}, {"frequency_cm-1": 1126, "symmetry": "Au", "relative_intensity": 65, "raman_active": false, "kinetic_energy": "O 49%, S 38%", "motion": "stretches S–O antisymmetrically"}, {"frequency_cm-1": 1129, "symmetry": "Au", "relative_intensity": 19, "raman_active": false, "kinetic_energy": "H 68%", "motion": "bends C₂H₁₀N₂ groups"}, {"frequency_cm-1": 1151, "symmetry": "Ag", "relative_intensity": null, "raman_active": true, "kinetic_energy": "O 54%, S 44%", "motion": "stretches S–O antisymmetrically"}, {"frequency_cm-1": 1256, "symmetry": "Ag", "relative_intensity": null, "raman_active": true, "kinetic_energy": "H 60%, C 28%", "motion": "bends C₂H₁₀N₂ groups"}, {"frequency_cm-1": 1280, "symmetry": "Ag", "relative_intensity": null, "raman_active": true, "kinetic_energy": "H 64%, C 28%", "motion": "bends C₂H₁₀N₂ groups"}, {"frequency_cm-1": 1367, "symmetry": "Ag", "relative_intensity": null, "raman_active": true, "kinetic_energy": "H 91%", "motion": "bends C₂H₁₀N₂ groups"}, {"frequency_cm-1": 1374, "symmetry": "Au", "relative_intensity": 1, "raman_active": false, "kinetic_energy": "H 79%", "motion": "bends C₂H₁₀N₂ groups"}, {"frequency_cm-1": 1392, "symmetry": "Au", "relative_intensity": 0, "raman_active": false, "kinetic_energy": "H 76%, C 17%", "motion": "bends C₂H₁₀N₂ groups"}, {"frequency_cm-1": 1454, "symmetry": "Ag", "relative_intensity": null, "raman_active": true, "kinetic_energy": "H 64%, C 33%", "motion": "bends C₂H₁₀N₂ groups"}, {"frequency_cm-1": 1480, "symmetry": "Ag", "relative_intensity": null, "raman_active": true, "kinetic_energy": "H 93%", "motion": "bends C₂H₁₀N₂ groups"}, {"frequency_cm-1": 1493, "symmetry": "Au", "relative_intensity": 2, "raman_active": false, "kinetic_energy": "H 93%", "motion": "bends C₂H₁₀N₂ groups"}, {"frequency_cm-1": 1551, "symmetry": "Au", "relative_intensity": 9, "raman_active": false, "kinetic_energy": "H 87%", "motion": "bends C₂H₁₀N₂ groups"}, {"frequency_cm-1": 1554, "symmetry": "Ag", "relative_intensity": null, "raman_active": true, "kinetic_energy": "H 89%", "motion": "bends C₂H₁₀N₂ groups"}, {"frequency_cm-1": 1622, "symmetry": "Ag", "relative_intensity": null, "raman_active": true, "kinetic_energy": "H 93%", "motion": "bends H₂O groups"}, {"frequency_cm-1": 1625, "symmetry": "Au", "relative_intensity": 14, "raman_active": false, "kinetic_energy": "H 93%", "motion": "bends H₂O groups"}, {"frequency_cm-1": 1657, "symmetry": "Au", "relative_intensity": 4, "raman_active": false, "kinetic_energy": "H 98%", "motion": "bends C₂H₁₀N₂ groups"}, {"frequency_cm-1": 1661, "symmetry": "Ag", "relative_intensity": null, "raman_active": true, "kinetic_energy": "H 97%", "motion": "bends C₂H₁₀N₂ groups"}, {"frequency_cm-1": 1670, "symmetry": "Ag", "relative_intensity": null, "raman_active": true, "kinetic_energy": "H 97%", "motion": "bends C₂H₁₀N₂ groups"}, {"frequency_cm-1": 1671, "symmetry": "Au", "relative_intensity": 3, "raman_active": false, "kinetic_energy": "H 97%", "motion": "bends C₂H₁₀N₂ groups"}, {"frequency_cm-1": 3087, "symmetry": "Ag", "relative_intensity": null, "raman_active": true, "kinetic_energy": "H 94%", "motion": "stretches C–H symmetrically"}, {"frequency_cm-1": 3100, "symmetry": "Au", "relative_intensity": 3, "raman_active": false, "kinetic_energy": "H 95%", "motion": "stretches C–H symmetrically"}, {"frequency_cm-1": 3132, "symmetry": "Ag", "relative_intensity": null, "raman_active": true, "kinetic_energy": "H 92%", "motion": "stretches N–H antisymmetrically"}, {"frequency_cm-1": 3137, "symmetry": "Au", "relative_intensity": 100, "raman_active": false, "kinetic_energy": "H 92%", "motion": "stretches N–H antisymmetrically"}, {"frequency_cm-1": 3147, "symmetry": "Ag", "relative_intensity": null, "raman_active": true, "kinetic_energy": "H 91%", "motion": "stretches C–H antisymmetrically"}, {"frequency_cm-1": 3167, "symmetry": "Au", "relative_intensity": 5, "raman_active": false, "kinetic_energy": "H 91%", "motion": "stretches C–H antisymmetrically"}, {"frequency_cm-1": 3193, "symmetry": "Ag", "relative_intensity": null, "raman_active": true, "kinetic_energy": "H 94%", "motion": "stretches N–H"}, {"frequency_cm-1": 3194, "symmetry": "Au", "relative_intensity": 53, "raman_active": false, "kinetic_energy": "H 95%", "motion": "stretches N–H"}, {"frequency_cm-1": 3259, "symmetry": "Au", "relative_intensity": 93, "raman_active": false, "kinetic_energy": "H 92%", "motion": "stretches N–H antisymmetrically"}, {"frequency_cm-1": 3259, "symmetry": "Ag", "relative_intensity": null, "raman_active": true, "kinetic_energy": "H 93%", "motion": "stretches N–H"}, {"frequency_cm-1": 3527, "symmetry": "Ag", "relative_intensity": null, "raman_active": true, "kinetic_energy": "H 95%", "motion": "stretches O–H"}, {"frequency_cm-1": 3532, "symmetry": "Au", "relative_intensity": 57, "raman_active": false, "kinetic_energy": "H 95%", "motion": "stretches O–H"}, {"frequency_cm-1": 3617, "symmetry": "Au", "relative_intensity": 66, "raman_active": false, "kinetic_energy": "H 93%", "motion": "stretches O–H"}, {"frequency_cm-1": 3619, "symmetry": "Ag", "relative_intensity": null, "raman_active": true, "kinetic_energy": "H 93%", "motion": "stretches O–H"}]}, "ground_state": {"method": "r²SCAN+U+rVV10", "program": "dft", "energy_above_hull_meV_per_atom": 53, "magnetic_order": "ferrimagnetic"}, "notes_on_the_results": {"notes": ["The second strongest line, at 3259 cm⁻¹, is 93% as strong as the strongest, so a small error could make them change places.", "The Born charges, as means over directions and each element's atoms, are −0.68 for N, 0.40 for H, 2.34 for Fe, 0.34 for C, −1.44 for O, 3.62 for S and −1.18 for F. A line's dipole needn't follow from the mean Born charges, since their principal values run from −0.01 to 1.20 for H, from −2.68 to −0.72 for O and from −1.79 to −0.80 for F.", "The remaining notes are on the crystal's structure and ground state.", "Its opposed Fe moments are equal, as in an antiferromagnet, and it counts as ferrimagnetic only because no symmetry relates their sites."]}, "run_times": {"this_property": ["r²SCAN+U+rVV10 finite-difference Γ-point phonons with their ground state (34 atoms, 36 k-points, spin-polarised): 42 min on 16 vCPUs (Intel Xeon).", "r²SCAN+U+rVV10 single point with Berry-phase polarisation, 103 runs (34 atoms, 60 k-points, spin-polarised): 15 s to 1.8 min each on 16 vCPUs, summing to 57 min.", "HSE06 single point (34 atoms, 12 k-points, spin-polarised): 3.0 min on 16 vCPUs (AMD EPYC).", "HSE06 DFPT permittivity and Born charges with their ground state (34 atoms, 12 k-points, further k-points of its own for the field's response, spin-polarised): 6.7 min on 32 vCPUs (Intel Xeon).", "Together these used 31 vCPU-hours."]}}